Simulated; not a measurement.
{"formula": "Y3CuSnS7", "space_group": "P6_3", "property": "surface energy and band edges", "of": {"face": "(1 0 -1 0)", "termination": "half a plane of Cu, with S at 0.70 Å beneath it as cut"}, "method": {"name": "r²SCAN on a slab, with HSE06 for the band edges that are marked so", "program": "dft", "known_error": "In our tests on ten faces, ionisation energies were on average 0.4 eV off in HSE06 and 0.8 in r²SCAN, and up to 1.1 and 1.7 too low (MgO), and seven faces' affinities 0.3 and 0.4 eV off on average, and up to 0.9 and 1.2; the surface energy is untested."}, "notes": ["The band edges are the crystal's own, and leave out the face's states in the gap.", "The cut leaves half of one plane on each side, and a face that ends in a whole plane can have very different values.", "The cut breaks 9.8 Y–S (2.72 to 3.16 Å) and 3.3 Cu–S (2.21 Å) bonds per nm², besides 6.6 Y–Cu (3.13 Å) contacts, for the two new faces together.", "The slab is bare and stoichiometric. A learned potential (PET-OMat) chose its cut and starting positions, from which r²SCAN relaxed it, with its middle held. A reconstruction may have been missed.", "The values leave out spin–orbit coupling.", "The remaining notes are on the crystal's structure and ground state.", "r²SCAN puts Cu's and Ag's filled d levels too high, so such a compound's gap is typically 0.6 to 1.1 eV too narrow, and can close."], "caution": "Some of these results are doubtful; see the notes after them.", "values": {"surface_energy_J_per_m2": 0.6, "ionisation_energy_eV": 5.99, "electron_affinity_eV": 4.15, "ionisation_energy_hse06_eV": 6.48, "electron_affinity_hse06_eV": 3.93, "gap_at_face_eV": 1.6, "filled_surface_states_above_valence_top_eV": 0.24, "tensile_surface_stress_averaged_over_directions_N_per_m": -0.2, "outer_atoms_move_out_from_slab_middle_A": {"Cu": -0.8}}, "structure": {"cell": {"a": 9.736, "c": 6.259}, "sites": [["Y", "6c", 0.1526, 0.3602, 0], ["Cu", "2a", 0, 0, 0.3847], ["Sn", "2b", "1/3", "2/3", 0.5648], ["S", "2b", "1/3", "2/3", 0.184], ["S", "6c", 0.0831, 0.5612, 0.7449], ["S", "6c", 0.1161, 0.2607, 0.4173]], "relaxed_in": "r²SCAN", "starting_structure": "a calculated one from the Materials Project", "slab": {"atoms": 72, "thickness_A": 25.3, "surface_cell": {"a": 6.26, "b": 9.74, "gamma": 90.0}}}, "ground_state": {"method": "r²SCAN", "program": "dft", "energy_above_hull_meV_per_atom": 15, "magnetic_order": "none"}, "notes_on_the_results": {"notes": ["Relaxing forms new Cu–S bonds of 2.22 Å in place of severed ones.", "It moves Cu atoms by up to 1.4 Å, so the values are of a face that has rearranged, and may no longer end as it was cut.", "The surface stress isn't converged with thickness: a thinner slab gives 0.0 N/m.", "Another cut of this face gives 0.58 J/m²."]}, "run_times": {"this_property": ["The learned potential PET-OMat, first guess at the structure, which DFT may not use (24 atoms): 10 s on 4 vCPUs (AMD EPYC).", "The learned potential PET-OMat, screening and relaxations of candidate slabs, 5 runs (at most 128 atoms): from 74 s (1 face) to 7.8 min (13 faces) on 16 vCPUs, summing to 14 min.", "r²SCAN relaxation in a fixed cell, 8 runs (cell with vacuum): from 17 s (48 atoms, 6 k-points, 6 steps) to 2.3 min (120 atoms, 3 k-points, 8 steps) on 16 vCPUs, summing to 9.3 min.", "r²SCAN single point, 25 runs: from 15 s (72 atoms, 2 k-points, cell with vacuum) to 20 min (144 atoms, 24 k-points, cell with vacuum) on 16 vCPUs, summing to 88 min.", "r²SCAN single point, 7 runs: from 29 s (24 atoms, 36 k-points) to 67 s (24 atoms, 42 k-points) on 4 vCPUs (Intel Xeon), summing to 5.9 min.", "r²SCAN single point with band energies, 4 runs (bands at 14 k-points, cell with vacuum): from 2.5 min (72 atoms, 12 k-points) to 7.9 min (120 atoms, 8 k-points) on 16 vCPUs (Intel Xeon), summing to 20 min.", "r²SCAN single point with band energies (24 atoms, 36 k-points, bands at 1 k-point): 27 s on 4 vCPUs (Intel Xeon).", "HSE06 single point with band energies (24 atoms, 36 k-points, bands at 2 k-points): 65 s on 16 vCPUs (AMD EPYC).", "HSE06 single point, 4 runs (cell with vacuum): from 79 s (48 atoms, 4 k-points) to 2.3 min (72 atoms, 2 k-points) on 16 vCPUs (Intel Xeon), summing to 7.2 min.", "Together these used 38 vCPU-hours.", "These runs were for 9 cuts of its faces together."]}}